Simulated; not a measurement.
{"formula": "NaClO4·H2O", "space_group": "C2/c", "property": "lattice thermal conductivity", "of": {"temperature_K": 300}, "method": {"name": "the phonons' Boltzmann equation with three-phonon, four-phonon and isotope scattering, and wave-like tunnelling between branches, on forces from r²SCAN", "program": "The DFT code, phono3py 4.13 and FourPhonon 1.3, with our own scripts for the force constants", "known_error": "In our tests near 300 K, some in PBEsol, crystals that were too anharmonic for this method or had imaginary modes came out at 0.3 to 4 times the measured value."}, "notes": ["An element's sites are numbered in the order in which the structure lists them.", "Wavevectors q are in the reciprocal axes of the conventional cell.", "The remaining notes are on the crystal's structure and ground state.", "The gap in r²SCAN is typically 20 to 30% too narrow, by our tests."], "caution": "Some of these results are doubtful; see the notes after them.", "values": {"conductivity_W_per_m_K": null}, "structure": {"cell": {"a": 15.365, "b": 5.502, "c": 10.93, "beta": 109.79}, "sites": [["Na", "4c", 0.25, 0.25, 0], ["Na", "4e", 0, 0.5392, 0.25], ["H", "8f", 0.1072, 0.426, 0.5187], ["H", "8f", 0.1467, 0.3082, 0.422], ["Cl", "8f", 0.1274, 0.0262, 0.1962], ["O", "8f", 0.068, 0.1814, 0.6459], ["O", "8f", 0.0758, 0.2485, 0.1554], ["O", "8f", 0.1274, 0.4638, 0.4461], ["O", "8f", 0.1611, 0.0158, 0.3377], ["O", "8f", 0.2044, 0.0183, 0.1493]], "relaxed_in": "r²SCAN", "starting_structure": "a measured one from the Crystallography Open Database"}, "ground_state": {"method": "r²SCAN", "program": "dft", "energy_above_hull_meV_per_atom": 46, "magnetic_order": "none"}, "notes_on_the_results": {"notes": ["The conductivity isn't settled, since at 300 K the calculated widths of its phonons are on average 74.0% of their frequencies, counting none as over 100%, and we trust this perturbation theory only up to 8%. Without four-phonon scattering, whose calculated rates are unsure once they are so high, the mean width would be 11.5%. The fitted force constants give no imaginary phonon.", "The solution itself came to 3.21 W/(m K), as a mean over directions. That and the figures below may be far off, and count as no values. In our tests, crystals that were too anharmonic mostly came out at 0.4 to 0.9 times their measured conductivities, but CuI at 4 times. The force constants were fitted to the forces in 70 randomly displaced supercells, with Born charges found by perturbation theory with r²SCAN.", "By direction, the solution came to 2.97 W/(m K) along a, 3.58 along b and 3.82 along c, and its principal values are 1.83, 3.58 and 4.21. The lowest lies 24° from the normal to b and c.", "The heat capacity is 2.13 MJ/(m³ K). In displacements as large as classical thermal motion's, the cubic forces are 16% of the harmonic ones. The strongest bonds set that figure, which says little of a loosely held atom. Over all the modes, most of which carry little heat, the phonons' widths are on average 74.0% of their frequencies, and would be 11.5% without four-phonon scattering. Four-phonon collisions make 84% of the scattering of those that carry the heat.", "Half of the heat is carried by phonons below 46 cm⁻¹, and nine tenths below 221, in a spectrum that reaches 3756 and whose widest gap runs from 1647 to 3631. Half is carried by free paths of over 0.07 nm, in modes that hold 2.3% of the heat capacity. Half is carried by phonons that are faster than 1.2 km/s, and half by those that live longer than 0.07 ps. These medians follow whichever modes still carry the heat, so more scattering can raise them. Those figures are of the mean over directions. In the worst one, half of the heat is carried by modes that hold 1.5% of the heat capacity, and the carriers' velocities have a median component that way of 0.72 km/s, and their lifetimes a median of 0.07 ps. In the best, those are 1.7%, 0.79 km/s and 0.07 ps.", "By frequency, in steps of 100 cm⁻¹ from zero, the shares of the heat are 66, 20, 8, 0, 0, 0 and 3%, with 4% above 700. By branch, counted from the lowest at each wavevector, the first 6 carry 25, 10, 11, 2, 3 and 1%, and the other 102 together 48%.", "These are the 8 modes with the largest shares of the heat on this mesh of 126 wavevectors, each with its number of equivalent wavevectors, its frequency, speed and lifetime, and their joint share: branch 1 at q = (1/3, 1/7, 0), ×4, 17 cm⁻¹, 1.7 km/s, 0.43 ps, 5.5%; branch 1 at q = (0, 1/7, 0), ×2, 15 cm⁻¹, 1.9 km/s, 0.43 ps, 4.2%; branch 1 at q = (1/3, 1/7, −1/3), ×4, 22 cm⁻¹, 2.2 km/s, 0.17 ps, 4.2%; branch 3 at q = (1/3, 0, 0), ×2, 22 cm⁻¹, 2.6 km/s, 0.28 ps, 4.1%; branch 2 at q = (1/3, 0, 0), ×2, 16 cm⁻¹, 2.0 km/s, 0.27 ps, 2.3%; branch 1 at q = (1/3, 0, 0), ×2, 12 cm⁻¹, 2.1 km/s, 0.20 ps, 2.0%; branch 1 at q = (0, 1/7, 1/3), ×4, 26 cm⁻¹, 2.1 km/s, 0.07 ps, 1.6%; branch 3 at q = (0, 1/7, 0), ×2, 32 cm⁻¹, 3.2 km/s, 0.05 ps, 1.5%. The modes nearest Γ also stand for the longer waves that the mesh misses, so their shares, and those of the lowest frequencies, depend on the mesh. The four-phonon rates are sampled at random, so the lifetime and share of a mode that is scattered mostly that way can be far off.", "It would be 5% higher without four-phonon scattering, the same with one isotope of each element, and the same by relaxation times, which treat every collision as resisting the flow. Tunnelling between modes gives 100% of it, or 3.2 W/(m K), which is left out of the shares of the heat above. In grains of 100 nm, whose walls scatter every phonon, it is 3.21 W/(m K), or 100% as much. That includes 3.2 W/(m K) of tunnelling, which was calculated again with the walls' scattering added to the modes' widths. Of the heat in those grains, tunnelling aside, half is carried below 46 cm⁻¹ and nine tenths below 221, and the lowest three branches carry 46%. With tunnelling, the conductivity within such a grain is 2.97 W/(m K) along a, 3.58 along b and 3.82 along c. Tunnelling isn't calculated again for the mean values without four-phonon scattering and with one isotope of each element, but is held at 3.2 W/(m K).", "By the fitted force constants, the lowest optical mode at Γ is 30 cm⁻¹, moving the atoms mostly along b, with 68% of its kinetic energy on O (30% on O1 and 28% on O2), 21% on Cl and 10% on Na (10% on Na2); and the lowest mode of the waves that double the cell, at the zone-boundary point q = (1, 0, 0), is 18 cm⁻¹, moving the atoms mostly along b, with 62% of its kinetic energy on O (28% on O1 and 22% on O2), 20% on Cl and 15% on Na. Under 40 cm⁻¹ the fit can be off by tens of cm⁻¹, and can hide a weak instability. A mode can be low because its atoms are heavy, so these shares needn't show which atom is held most loosely.", "At 300 K its phonons are strongly damped. Heat then also shifts their frequencies, which is left out, and can change the value by a third or more. The widths and the four-phonon share may be too high, and the conductivity too low, since the crystal has stiff bonds, with phonons up to 3756 cm⁻¹, and where such bonds swing, as in a molecular ion, this method can overstate four-phonon scattering. Hydrogen's zero-point motion is large, and its effect on the force constants is left out. In our test, r²SCAN gave LiH 1.5 times its measured conductivity, and NaH 3 times a pressed pellet's.", "In its harmonic spectrum, by frozen waves, a mode at Γ or on the zone's boundary is too soft, beside the calculation's noise, to be sure of its frequency or that it's real."]}, "run_times": {"this_property": ["Drawing of randomly displaced supercells: 5 s on 4 vCPUs (AMD EPYC).", "r²SCAN single point, 74 runs: from 7 s (108 atoms, 2 k-points) to 28 s (180 atoms, 6 k-points) on 16 vCPUs (AMD EPYC), summing to 21 min.", "r²SCAN DFPT permittivity and Born charges with their ground state (36 atoms, 24 k-points, further k-points of its own for the field's response): 22 s on 16 vCPUs (AMD EPYC).", "phono3py and FourPhonon, phonon Boltzmann transport with three-phonon scattering and randomly sampled four-phonon processes, after a fit of force constants to given forces (36 atoms, 126 three-phonon q-points): 19 min on 16 vCPUs (AMD EPYC).", "Together these used 11 vCPU-hours."]}}